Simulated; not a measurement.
{"formula": "PuO2", "space_group": "Fm-3m", "property": "surface energy and band edges", "of": {"face": "(3 3 1)", "termination": "O, with Pu at 0.33 Å beneath it as cut"}, "method": {"name": "r²SCAN on a slab", "program": "dft", "known_error": "Magnets with a gap are untested, and on ten faces of other crystals ionisation energies were on average 0.8 eV too low in r²SCAN and 0.4 eV off in HSE06, and up to 1.7 and 1.1 too low."}, "notes": ["The slab was started in the crystal's magnetic order, and no other was tried at the face.", "Its f electrons can settle in other orbitals than the crystal's, which isn't checked directly. In our tests that moved a metal's surface energy by about 0.1 J/m², and made an oxide's far too high.", "The moments are sizes, for each element's outermost atoms, however deep those lie. Each is within a sphere whose radius is about 0.4 of its atom's shortest bond, so a change in that bond at the face changes the value by that alone.", "The cut breaks 18.9 Pu–O (2.32 to 2.39 Å) bonds per nm², for the two new faces together.", "The slab's atoms weren't shaken in DFT, so any distortion that orders the orbitals at the face may have been missed. In our tests with a U on six faces whose ions have a choice of orbitals, shaking lowered two surface energies, by 12 and 23%.", "The slab is bare and stoichiometric. A learned potential (PET-OMat) chose its cut and starting positions, from which r²SCAN relaxed it, with its middle held. A reconstruction may have been missed.", "The remaining notes are on the crystal's structure and ground state.", "A partly filled 5f shell has several states in r²SCAN, and a calculation can end in one that is up to 0.1 eV per atom above the lowest, with another gap and another ranking of the magnetic orders.", "r²SCAN puts the filled 5f levels of plutonium too high and the empty ones too low, so the real gap may be much wider than r²SCAN's, as it was by 1.5 to 2 eV in our tests of three dioxides.", "With spin–orbit coupling a gap in r²SCAN is usually too narrow, so it needn't be nearer the real one than the gap without.", "r²SCAN can choose the wrong magnetic order, or give one to a crystal that really has none."], "caution": "The crystal's structure or ground state is in some doubt; see the notes after the results.", "structure": {"cell": {"a": 5.403}, "sites": [["Pu", "4a", 0, 0, 0], ["O", "8c", 0.25, 0.25, 0.25]], "relaxed_in": "r²SCAN", "starting_structure": "a measured one from the Crystallography Open Database", "slab": {"atoms": 48, "thickness_A": 19.9, "surface_cell": {"a": 3.8, "b": 8.57, "gamma": 77.2}}}, "values": {"surface_energy_J_per_m2": 1.13, "ionisation_energy_eV": 4.74, "electron_affinity_eV": 3.47, "gap_at_face_eV": 1.28, "tensile_surface_stress_averaged_over_directions_N_per_m": 2.0, "outer_atoms_move_out_from_slab_middle_A": {"O": -0.08}, "moment_within_spheres_of_topmost_atoms_μB": {"Pu": 3.51}, "their_moment_within_spheres_in_the_crystal_μB": {"Pu": 3.63}}, "ground_state": {"method": "r²SCAN", "program": "dft", "energy_above_hull_meV_per_atom": 0, "magnetic_order": "antiferromagnetic"}, "notes_on_the_results": {"notes": ["A calculation of the band edges in HSE06 failed.", "The values leave out spin–orbit coupling, which takes the crystal's gap from 1.28 to 0.59 eV, and can move both band edges.", "The remaining notes are on the crystal's structure and ground state.", "The ground state's moments on plutonium are the spins alone, without the orbital moments that spin–orbit coupling brings. The real moments on plutonium, and their order, may be quite different, or they may vanish.", "A distortion to a lower symmetry strains the crystal by up to 0.9% and shifts atoms by up to 0.03 Å, which is averaged out in the structure that is given."]}, "run_times": {"this_property": ["The learned potential PET-OMat, screening and relaxations of candidate slabs, 3 runs (at most 96 atoms): from 38 s (1 face) to 1.7 min (7 faces) on 16 vCPUs (AMD EPYC), summing to 3.0 min.", "r²SCAN relaxation in a fixed cell, 6 runs (spin-polarised, cell with vacuum): from 55 s (18 atoms, 25 k-points, 4 steps) to 34 min (48 atoms, 10 k-points, 5 steps) on 16 vCPUs (AMD EPYC), summing to 62 min.", "r²SCAN single point, 5 runs (spin-polarised): from 53 s (6 atoms, 2,475 k-points) to 5.3 min (30 atoms, 18 k-points, cell with vacuum) on 16 vCPUs, summing to 15 min.", "r²SCAN single point, 3 runs (spin-polarised): from 29 s (6 atoms, 180 k-points) to 10 min (30 atoms, 8 k-points, cell with vacuum) on 4 vCPUs (AMD EPYC), summing to 11 min.", "r²SCAN single point, 2 runs (spin-polarised, cell with vacuum): 4.2 min (54 atoms, 25 k-points) and 31 min (48 atoms, 18 k-points) on 32 vCPUs.", "r²SCAN single point with band energies (54 atoms, 25 k-points, bands at 20 k-points, spin-polarised, cell with vacuum): 9.8 min on 16 vCPUs (AMD EPYC).", "r²SCAN single point with band energies (6 atoms, 108 k-points, bands at 1 k-point, spin-polarised): 8 s on 4 vCPUs (AMD EPYC).", "r²SCAN single point with band energies (48 atoms, 18 k-points, bands at 35 k-points, spin-polarised, cell with vacuum): 32 min on 32 vCPUs (AMD EPYC).", "HSE06 single point with band energies, 2 runs (6 atoms, 108 k-points, bands at 3 k-points, spin-polarised): 52 to 80 s each on 16 vCPUs (AMD EPYC).", "PBEsol+U single point, 4 runs (6 atoms, 32 k-points, spin-polarised): 4 to 29 s each on 4 vCPUs (Intel Xeon), summing to 43 s.", "PBEsol+U search for the lowest filling of the orbitals (6 atoms, 32 k-points, spin-polarised, light settings): 3.5 min on 4 vCPUs (Intel Xeon).", "HSE06 single point, with its SCF unconverged, 4 runs (spin-polarised, cell with vacuum): from 5.9 min (36 atoms, 9 k-points) to 6.1 min (30 atoms, 8 k-points) on 16 vCPUs (AMD EPYC), summing to 24 min.", "r²SCAN relaxation in a fixed cell, with its SCF unconverged (48 atoms, 10 k-points, spin-polarised, cell with vacuum): 8.8 min on 16 vCPUs (AMD EPYC).", "Together these used 70 vCPU-hours.", "These runs were for 3 cuts of its faces together."]}}